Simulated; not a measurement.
{"material": "IrSi on ZnTe(110)", "family": "semiconductors under one contact", "design": {"semiconductor": "ZnTe", "face": "(110)", "contact": "IrSi"}, "name": "IrSi on ZnTe(110)", "semiconductor": "ZnTe", "semiconductor_face": "(110)", "contact": "IrSi", "contact_structure": "MnP type", "contact_space_group": "Pnma", "spin": "none, so any magnetic order is left out", "terminating_element": null, "segregated_element": null, "method": "Periodic cells of alternating semiconductor and contact, each with two interfaces and its own orientation of the contact, which takes the strain. The learned potential PET-MAD chose each cell's endings and arrangement. Our DFT code then relaxed all but the semiconductor's middle in r²SCAN (PAW, 480 eV). A barrier joins r²SCAN's Fermi level to the bulk's HSE06 band edges through the electrostatic potential in that middle, with spin–orbit coupling in the valence edge. It and the interface energy are means of the cell's two interfaces. The interface energy is against the bulk semiconductor and the strained contact, whose strain energy is the learned potential's, at the chemical potentials given, which are in the middle of any range that is left free, and against the pure element for any added atoms. That with no reservoir has each cell at the potentials that favour it least, of those that the two crystals allow. A relaxation has settled once its forces are under 0.12 eV/Å and the next step promises under 0.03 eV, or once they are under 0.35 eV/Å and two steps have gained under 0.03 eV.", "check_against_measurements": {"summary": "The calculated electron barriers were compared with 84 published values, for cleanly laid metals and a few silicides on 16 semiconductors, and their difference between two semiconductors under one contact was 0.42 eV off (root mean square), or 0.38 eV without two partly finished cases. Diamond, SiC, GaN and ZnO were then set aside, as their barriers had been 0.6 to 1.2 eV off in separate checks of changing the contact, and on the other eleven it was 0.30 eV off, against 0.58 eV for predicting none, with barriers that were 0.16 eV too low on average, and nearly 0.4 eV on ZnS, ZnTe and CdTe. The difference between two contacts on one III–V crystal was worse than predicting none, and so was that between two nitrides or other such compounds on Si or Ge. On Ge, counting a later comparison, six of the seven contacts that were calculated under 0.35 eV measure 0.49 to 0.60. The ordered alloys, InAs, GaSb, AlSb, AlP, BP, BAs, BeTe, CdSe, the polar faces of CdS, compound contacts on any of these but Si and Ge, hole barriers, interface energies and the effect of changing the face are unchecked.", "properties": {"electron barrier": {"bar": "missed, with an error in a change of 0.42 eV, against a bar of 0.40 and 1.50 for predicting no change, once two partly finished cases are counted", "least_change_taken_as_resolved": "0.45 eV"}}, "failed": {"a barrier's change between two contacts on one III–V crystal": "an error in a change of 0.22 eV, against a bar of 0.40 and 0.17 for predicting no change", "a barrier's change between two nitrides or other such compounds on Si or Ge": "an error in a change of 0.36 eV, against a bar of 0.40 and 0.26 for predicting no change"}}, "notes": ["every interface is clean and at 0 K; the search lets the outer 3 to 4 Å of each crystal mix, which for a reactive metal can take up most or all of the contact, as that may be only 11 Å thick", "the search is short and can miss the lowest arrangement, and the barriers have no image lowering or band bending", "the k-mesh is shifted to leave out the zone's centre, so states at a band's very edge aren't sampled; a negative barrier means that the Fermi level lies in the band, and its size is rough", "VASP supplied the band edges' small steps from the k-mesh to the true extrema, and the spin–orbit shift"], "caution": "Some of these results are doubtful; see the notes after them.", "electron_barrier_eV": 1.14, "hole_barrier_eV": 0.82, "hse06_band_gap_eV": 1.96, "interface_energy_J_per_m2": 1.42, "interface_energy_with_no_reservoir_J_per_m2": 1.5, "values_are": "means over the cells", "cells_without_a_result": 0, "barrier_standard_error_eV": 0.13, "barrier_standard_error_is": "from these cells' scatter", "chemical_potentials_against_the_elements_eV": {"Zn": -0.57, "Te": -0.57, "Ir": -0.73, "Si": -0.73}, "cells": [{"contact_face": "(110)", "contact_strains_percent": [0.9, -2.4], "area_angstrom2": 79.3, "formula": "Ir39Si40Te36Zn37", "electron_barrier_eV": 1.21, "hole_barrier_eV": 0.75, "interface_energy_J_per_m2": 1.4, "k_mesh": [4, 2, 1], "largest_force_eV_per_angstrom": 0.018, "relaxation_settled": true, "thickest_mixed_layer_angstrom": 0.0, "contact_atoms": 79, "contact_atoms_over_3.6_angstrom_from_the_semiconductors": 55, "structure_from_the_learned_potential": {"lattice_angstrom": [[0.0, 6.115, 0.0], [-12.971, 0.0, 0.0], [0.348, -0.589, 40.79]], "species": ["Ir", "Ir", "Ir", "Ir", "Si", "Si", "Si", "Si", "Ir", "Ir", "Ir", "Ir", "Si", "Si", "Si", "Si", "Ir", "Ir", "Ir", "Zn", "Zn", "Te", "Zn", "Te", "Zn", "Te", "Zn", "Te", "Te", "Zn", "Te", "Zn", "Te", "Zn", "Te", "Zn", "Zn", "Te", "Te", "Te", "Te", "Zn", "Zn", "Zn", "Te", "Te", "Te", "Zn", "Zn", "Zn", "Te", "Te", "Te", "Zn", "Zn", "Zn", "Te", "Te", "Te", "Zn", "Zn", "Zn", "Te", "Te", "Te", "Zn", "Zn", "Zn", "Te", "Te", "Te", "Zn", "Zn", "Zn", "Te", "Zn", "Zn", "Te", "Te", "Zn", "Zn", "Zn", "Te", "Te", "Te", "Zn", "Te", "Te", "Te", "Zn", "Zn", "Zn", "Si", "Si", "Si", "Si", "Ir", "Ir", "Ir", "Ir", "Si", "Si", "Si", "Si", "Ir", "Ir", "Ir", "Ir", "Si", "Si", "Si", "Si", "Ir", "Ir", "Ir", "Ir", "Si", "Si", "Si", "Si", "Ir", "Ir", "Ir", "Ir", "Si", "Si", "Si", "Si", "Ir", "Ir", "Ir", "Ir", "Si", "Si", "Si", "Si", "Ir", "Ir", "Ir", "Ir", "Si", "Si", "Si", "Si", "Ir", "Ir", "Ir", "Ir", "Si", "Si", "Si", "Si"], "cartesian_positions_angstrom": [[-11.133, 0.049, -16.373], [-4.656, 0.058, -16.381], [-7.941, 3.034, -16.227], [-1.363, 2.997, -16.196], [-8.804, 0.854, -15.748], [-2.293, 0.808, -15.681], [-12.594, 1.669, -15.345], [-6.191, 1.669, -15.303], [-7.011, 5.56, -15.074], [-3.874, 2.553, -15.042], [-0.429, 5.516, -14.894], [-10.34, 2.551, -14.721], [-4.589, 4.798, -14.452], [-11.11, 4.793, -14.401], [-2.108, 3.911, -14.039], [-8.542, 3.945, -13.984], [-9.347, 6.121, -13.585], [-6.258, 3.378, -13.524], [-2.829, 6.075, -13.471], [-4.513, 1.662, -12.678], [-0.321, 5.988, -12.404], [-11.04, 1.513, -12.267], [-7.502, 5.153, -12.062], [-1.912, 2.152, -12.029], [-4.791, 5.195, -12.003], [-6.897, 1.594, -11.63], [-10.787, 3.047, -10.003], [-12.925, 4.729, -9.946], [-8.646, 4.576, -9.707], [-2.091, 3.215, -9.591], [-4.395, 4.491, -9.541], [-6.582, 2.997, -9.397], [-10.826, 1.611, -7.683], [-12.906, 6.096, -7.623], [-2.109, 1.524, -7.585], [-8.744, 6.111, -7.554], [-4.284, 0.042, -7.512], [-6.518, 1.401, -7.401], [0.0, 4.586, -5.405], [-8.647, 4.586, -5.405], [-4.324, 4.586, -5.405], [-10.809, 3.057, -5.405], [-6.486, 3.057, -5.405], [-2.162, 3.057, -5.405], [-10.809, 1.529, -3.243], [-6.486, 1.529, -3.243], [-2.162, 1.529, -3.243], [-8.647, 0.0, -3.243], [-4.324, 0.0, -3.243], [0.0, 0.0, -3.243], [-8.647, 4.586, -1.081], [-4.324, 4.586, -1.081], [0.0, 4.586, -1.081], [-6.486, 3.057, -1.081], [-2.162, 3.057, -1.081], [-10.809, 3.057, -1.081], [-6.486, 1.529, 1.081], [-2.162, 1.529, 1.081], [-10.809, 1.529, 1.081], [-4.324, 0.0, 1.081], [0.0, 0.0, 1.081], [-8.647, 0.0, 1.081], [-4.324, 4.586, 3.243], [0.0, 4.586, 3.243], [-8.647, 4.586, 3.243], [-2.162, 3.057, 3.243], [-10.809, 3.057, 3.243], [-6.486, 3.057, 3.243], [-2.162, 1.529, 5.405], [-10.809, 1.529, 5.405], [-6.486, 1.529, 5.405], [0.0, 0.0, 5.405], [-8.647, 0.0, 5.405], [-4.324, 0.0, 5.405], [-4.318, 4.53, 7.48], [-6.52, 3.103, 7.534], [-2.115, 3.042, 7.573], [-12.96, 4.585, 7.579], [-8.68, 4.596, 7.584], [-10.838, 3.003, 7.612], [-4.321, 0.126, 9.421], [-8.656, 0.052, 9.717], [-2.151, 1.503, 9.741], [-6.484, 1.612, 9.758], [-10.878, 1.456, 9.786], [-0.078, 5.957, 9.851], [-4.192, 4.766, 11.572], [-8.742, 4.58, 11.826], [-0.236, 4.134, 11.833], [-5.505, 2.457, 12.065], [-10.879, 2.815, 12.11], [-2.576, 2.678, 12.196], [-2.975, 0.054, 13.466], [-9.28, 0.222, 13.626], [-6.294, 0.904, 14.094], [-12.771, 0.915, 14.137], [-4.195, 1.964, 14.14], [-0.972, 5.066, 14.261], [-10.67, 1.888, 14.41], [-7.418, 5.054, 14.417], [-5.137, 4.222, 14.805], [-11.616, 4.143, 14.886], [-2.468, 3.287, 15.186], [-8.931, 3.306, 15.246], [-3.363, 5.558, 15.724], [-9.918, 5.516, 15.764], [-6.544, 2.522, 15.751], [-0.135, 2.536, 15.781], [-0.98, 0.227, 16.354], [-7.427, 0.242, 16.376], [-4.823, 1.143, 16.697], [-11.354, 1.127, 16.753], [-2.46, 1.947, 17.179], [-8.932, 1.926, 17.174], [-5.663, 4.99, 17.248], [-12.189, 4.998, 17.28], [-3.292, 4.172, 17.741], [-9.763, 4.166, 17.761], [-7.176, 3.266, 18.163], [-0.71, 3.279, 18.185], [-4.746, 2.473, 18.679], [-11.222, 2.471, 18.701], [-8.017, 5.53, 18.677], [-1.562, 5.531, 18.673], [-5.584, 0.228, 19.216], [-12.088, 0.225, 19.249], [-2.992, 1.145, 19.606], [-9.468, 1.134, 19.605], [-0.573, 1.952, 20.151], [-7.048, 1.955, 20.144], [-3.839, 5.012, 20.158], [-10.32, 5.0, 20.146], [-1.414, 4.211, 20.678], [-7.908, 4.191, 20.672], [-5.299, 3.285, 21.07], [-11.788, 3.288, 21.069], [-2.881, 2.476, 21.604], [-9.373, 2.455, 21.59], [-6.162, 5.536, 21.578], [-12.616, 5.529, 21.622], [-3.716, 0.237, 22.117], [-10.203, 0.227, 22.108], [-1.128, 1.133, 22.546], [-7.63, 1.132, 22.532], [-11.704, 1.95, 23.034], [-5.249, 1.95, 23.059], [-1.922, 5.0, 23.104], [-8.452, 4.988, 23.06], [-12.557, 4.148, 23.595], [-6.089, 4.176, 23.535], [-3.496, 3.356, 23.878], [-9.956, 3.269, 23.991]]}, "structure_relaxed_in_r2scan": {"lattice_angstrom": [[0.0, 6.115, 0.0], [-12.971, 0.0, 0.0], [0.036, -0.546, 40.643]], "species": ["Ir", "Ir", "Ir", "Ir", "Si", "Si", "Si", "Si", "Ir", "Ir", "Ir", "Ir", "Si", "Si", "Si", "Si", "Ir", "Ir", "Ir", "Zn", "Zn", "Te", "Zn", "Te", "Zn", "Te", "Zn", "Te", "Te", "Zn", "Te", "Zn", "Te", "Zn", "Te", "Zn", "Zn", "Te", "Te", "Te", "Te", "Zn", "Zn", "Zn", "Te", "Te", "Te", "Zn", "Zn", "Zn", "Te", "Te", "Te", "Zn", "Zn", "Zn", "Te", "Te", "Te", "Zn", "Zn", "Zn", "Te", "Te", "Te", "Zn", "Zn", "Zn", "Te", "Te", "Te", "Zn", "Zn", "Zn", "Te", "Zn", "Zn", "Te", "Te", "Zn", "Zn", "Zn", "Te", "Te", "Te", "Zn", "Te", "Te", "Te", "Zn", "Zn", "Zn", "Si", "Si", "Si", "Si", "Ir", "Ir", "Ir", "Ir", "Si", "Si", "Si", "Si", "Ir", "Ir", "Ir", "Ir", "Si", "Si", "Si", "Si", "Ir", "Ir", "Ir", "Ir", "Si", "Si", "Si", "Si", "Ir", "Ir", "Ir", "Ir", "Si", "Si", "Si", "Si", "Ir", "Ir", "Ir", "Ir", "Si", "Si", "Si", "Si", "Ir", "Ir", "Ir", "Ir", "Si", "Si", "Si", "Si", "Ir", "Ir", "Ir", "Ir", "Si", "Si", "Si", "Si"], "cartesian_positions_angstrom": [[-11.048, 0.015, -16.338], [-4.628, -0.017, -16.404], [-7.915, 3.0, -16.25], [-1.365, 2.966, -16.184], [-8.815, 0.875, -15.747], [-2.321, 0.789, -15.652], [-12.633, 1.597, -15.328], [-6.16, 1.607, -15.319], [-7.07, 5.506, -15.2], [-3.89, 2.496, -14.996], [-0.423, 5.451, -14.934], [-10.419, 2.5, -14.734], [-4.567, 4.764, -14.448], [-11.183, 4.722, -14.364], [-2.13, 3.895, -14.035], [-8.576, 3.922, -14.028], [-9.431, 6.065, -13.644], [-6.3, 3.41, -13.559], [-2.821, 6.047, -13.422], [-4.546, 1.643, -12.646], [-0.276, 6.04, -12.461], [-11.013, 1.514, -12.252], [-7.636, 5.165, -12.07], [-1.938, 2.177, -12.044], [-4.941, 5.2, -12.042], [-6.915, 1.608, -11.626], [-10.8, 3.055, -9.963], [-12.931, 4.727, -9.955], [-8.644, 4.554, -9.674], [-2.119, 3.245, -9.594], [-4.408, 4.528, -9.57], [-6.552, 3.005, -9.399], [-10.835, 1.6, -7.667], [-12.914, 6.085, -7.64], [-2.112, 1.533, -7.591], [-8.745, 6.12, -7.556], [-4.288, 0.047, -7.522], [-6.516, 1.408, -7.403], [0.0, 4.586, -5.405], [-8.647, 4.586, -5.405], [-4.324, 4.586, -5.405], [-10.809, 3.057, -5.405], [-6.486, 3.057, -5.405], [-2.162, 3.057, -5.405], [-10.809, 1.529, -3.243], [-6.486, 1.529, -3.243], [-2.162, 1.529, -3.243], [-8.647, 0.0, -3.243], [-4.324, 0.0, -3.243], [0.0, 0.0, -3.243], [-8.647, 4.586, -1.081], [-4.324, 4.586, -1.081], [0.0, 4.586, -1.081], [-6.486, 3.057, -1.081], [-2.162, 3.057, -1.081], [-10.809, 3.057, -1.081], [-6.486, 1.529, 1.081], [-2.162, 1.529, 1.081], [-10.809, 1.529, 1.081], [-4.324, 0.0, 1.081], [0.0, 0.0, 1.081], [-8.647, 0.0, 1.081], [-4.324, 4.586, 3.243], [0.0, 4.586, 3.243], [-8.647, 4.586, 3.243], [-2.162, 3.057, 3.243], [-10.809, 3.057, 3.243], [-6.486, 3.057, 3.243], [-2.162, 1.529, 5.405], [-10.809, 1.529, 5.405], [-6.486, 1.529, 5.405], [0.0, 0.0, 5.405], [-8.647, 0.0, 5.405], [-4.324, 0.0, 5.405], [-4.296, 4.544, 7.48], [-6.5, 3.108, 7.546], [-2.076, 3.069, 7.568], [-12.919, 4.592, 7.582], [-8.662, 4.598, 7.582], [-10.81, 2.988, 7.639], [-4.299, 0.173, 9.4], [-8.608, 0.05, 9.728], [-2.106, 1.522, 9.708], [-6.456, 1.644, 9.774], [-10.835, 1.455, 9.824], [-0.048, 5.959, 9.863], [-4.086, 4.804, 11.53], [-8.655, 4.584, 11.842], [-0.168, 4.132, 11.859], [-5.434, 2.562, 12.064], [-10.788, 2.823, 12.165], [-2.52, 2.663, 12.183], [-2.919, 0.034, 13.486], [-9.198, 0.225, 13.638], [-6.212, 0.909, 14.063], [-12.719, 0.953, 14.107], [-4.129, 1.967, 14.128], [-0.861, 5.064, 14.278], [-10.596, 1.877, 14.472], [-7.32, 5.05, 14.42], [-5.04, 4.196, 14.785], [-11.525, 4.127, 14.903], [-2.422, 3.295, 15.224], [-8.848, 3.339, 15.288], [-3.286, 5.561, 15.737], [-9.844, 5.51, 15.773], [-6.494, 2.506, 15.742], [-0.084, 2.513, 15.773], [-0.928, 0.244, 16.36], [-7.383, 0.256, 16.366], [-4.799, 1.101, 16.719], [-11.328, 1.086, 16.79], [-2.434, 1.91, 17.168], [-8.931, 1.886, 17.151], [-5.651, 4.958, 17.185], [-12.193, 4.957, 17.231], [-3.274, 4.124, 17.716], [-9.764, 4.135, 17.759], [-7.172, 3.283, 18.12], [-0.714, 3.26, 18.199], [-4.745, 2.466, 18.663], [-11.223, 2.466, 18.712], [-8.018, 5.516, 18.644], [-1.58, 5.517, 18.629], [-5.571, 0.212, 19.152], [-12.092, 0.189, 19.222], [-3.018, 1.093, 19.581], [-9.508, 1.075, 19.593], [-0.606, 1.891, 20.151], [-7.136, 1.886, 20.049], [-3.871, 4.962, 20.12], [-10.329, 4.967, 20.18], [-1.474, 4.159, 20.619], [-7.968, 4.105, 20.572], [-5.396, 3.274, 20.96], [-11.883, 3.305, 21.032], [-2.98, 2.476, 21.564], [-9.484, 2.48, 21.574], [-6.265, 5.507, 21.46], [-12.711, 5.523, 21.59], [-3.821, 0.24, 22.018], [-10.331, 0.273, 22.054], [-1.294, 1.046, 22.476], [-7.759, 1.049, 22.403], [-11.895, 1.915, 22.982], [-5.441, 1.882, 22.912], [-2.088, 4.944, 23.057], [-8.57, 4.946, 22.994], [-12.771, 4.078, 23.478], [-6.271, 4.067, 23.35], [-3.736, 3.34, 23.77], [-10.208, 3.327, 23.88]]}}, {"contact_face": "(101)", "contact_strains_percent": [3.4, -6.0], "area_angstrom2": 52.9, "formula": "Ir32Si32Te26Zn28", "electron_barrier_eV": 0.83, "hole_barrier_eV": 1.13, "interface_energy_J_per_m2": 1.42, "k_mesh": [4, 4, 1], "largest_force_eV_per_angstrom": 0.028, "relaxation_settled": true, "thickest_mixed_layer_angstrom": 0.0, "contact_atoms": 64, "contact_atoms_over_3.6_angstrom_from_the_semiconductors": 44, "structure_from_the_learned_potential": {"lattice_angstrom": [[0.0, 6.115, 0.0], [-8.647, 0.0, 0.0], [-1.392, -1.533, 45.793]], "species": ["Ir", "Ir", "Ir", "Ir", "Si", "Si", "Si", "Si", "Si", "Si", "Si", "Si", "Ir", "Ir", "Ir", "Ir", "Zn", "Zn", "Zn", "Te", "Te", "Te", "Te", "Zn", "Zn", "Zn", "Te", "Zn", "Te", "Te", "Te", "Zn", "Zn", "Te", "Te", "Zn", "Zn", "Te", "Te", "Zn", "Zn", "Te", "Te", "Zn", "Zn", "Te", "Te", "Zn", "Zn", "Te", "Te", "Zn", "Zn", "Zn", "Zn", "Te", "Te", "Te", "Zn", "Te", "Zn", "Zn", "Zn", "Te", "Te", "Te", "Te", "Zn", "Zn", "Zn", "Ir", "Ir", "Ir", "Ir", "Si", "Si", "Si", "Si", "Si", "Si", "Si", "Si", "Ir", "Ir", "Ir", "Ir", "Ir", "Ir", "Ir", "Ir", "Si", "Si", "Si", "Si", "Si", "Si", "Si", "Si", "Ir", "Ir", "Ir", "Ir", "Ir", "Ir", "Ir", "Ir", "Si", "Si", "Si", "Si", "Si", "Si", "Si", "Si", "Ir", "Ir", "Ir", "Ir"], "cartesian_positions_angstrom": [[-7.358, 4.775, -16.749], [-3.002, 0.211, -16.77], [-7.362, 1.732, -16.743], [-2.997, 3.244, -16.767], [-4.871, 4.779, -16.538], [-4.883, 1.733, -16.505], [-1.091, 1.733, -16.031], [-1.123, 4.775, -15.996], [-7.796, 0.158, -14.857], [-7.798, 3.291, -14.827], [-3.99, 0.186, -14.474], [-3.994, 3.258, -14.419], [-5.841, 4.785, -14.35], [-5.897, 1.729, -14.322], [-1.563, 0.212, -14.242], [-1.572, 3.227, -14.205], [-0.044, 1.682, -12.72], [-0.617, 4.816, -12.435], [-5.372, 5.065, -11.969], [-2.598, 1.759, -11.984], [-6.404, 1.476, -11.645], [-8.631, 4.602, -9.845], [-4.218, 4.583, -9.672], [-2.053, 3.006, -9.659], [-6.422, 3.146, -9.609], [-0.018, 6.104, -7.576], [-6.515, 1.521, -7.55], [-4.352, 0.03, -7.527], [-2.166, 1.501, -7.544], [-4.324, 4.586, -5.405], [0.0, 4.586, -5.405], [-2.162, 3.057, -5.405], [-6.486, 3.057, -5.405], [-2.162, 1.529, -3.243], [-6.486, 1.529, -3.243], [0.0, 0.0, -3.243], [-4.324, 0.0, -3.243], [0.0, 4.586, -1.081], [-4.324, 4.586, -1.081], [-6.486, 3.057, -1.081], [-2.162, 3.057, -1.081], [-6.486, 1.529, 1.081], [-2.162, 1.529, 1.081], [-4.324, 0.0, 1.081], [0.0, 0.0, 1.081], [-4.324, 4.586, 3.243], [0.0, 4.586, 3.243], [-2.162, 3.057, 3.243], [-6.486, 3.057, 3.243], [-2.162, 1.529, 5.405], [-6.486, 1.529, 5.405], [0.0, 0.0, 5.405], [-4.324, 0.0, 5.405], [-2.155, 3.067, 7.541], [-6.465, 3.064, 7.536], [-8.633, 4.582, 7.57], [-4.312, 4.593, 7.599], [-2.134, 1.508, 9.692], [-8.596, 0.034, 9.693], [-6.439, 1.531, 9.698], [-4.286, 6.122, 9.762], [-6.515, 3.149, 11.764], [-2.242, 3.003, 11.813], [-0.076, 4.581, 11.837], [-4.309, 4.6, 12.008], [-6.52, 1.475, 13.793], [-1.682, 1.752, 14.129], [-7.552, 5.065, 14.122], [-3.685, 4.815, 14.602], [-4.233, 1.688, 14.876], [-2.689, 3.232, 16.35], [-2.696, 0.219, 16.381], [-7.012, 1.734, 16.469], [-7.066, 4.788, 16.497], [-0.267, 3.263, 16.563], [-0.27, 0.191, 16.624], [-5.105, 3.295, 16.973], [-5.107, 0.163, 17.007], [-3.132, 4.78, 18.14], [-3.166, 1.739, 18.176], [-8.024, 1.738, 18.651], [-8.035, 4.782, 18.684], [-1.262, 3.25, 18.912], [-5.542, 1.738, 18.883], [-1.259, 0.216, 18.916], [-5.544, 4.78, 18.891], [-3.277, 1.729, 20.638], [-3.267, 4.787, 20.629], [-7.592, 3.256, 20.632], [-7.591, 0.201, 20.631], [-5.135, 3.259, 20.816], [-5.137, 0.198, 20.809], [-1.35, 3.256, 21.313], [-1.351, 0.198, 21.316], [-8.06, 1.728, 22.422], [-8.058, 4.786, 22.422], [-4.274, 1.726, 22.871], [-4.27, 4.785, 22.867], [-1.809, 1.729, 23.101], [-1.808, 4.785, 23.102], [-6.13, 3.259, 23.092], [-6.13, 0.199, 23.093], [-8.167, 1.728, 24.847], [-8.167, 4.782, 24.847], [-3.835, 3.253, 24.831], [-3.834, 0.197, 24.832], [-1.379, 3.254, 25.072], [-1.374, 0.196, 25.068], [-6.235, 3.253, 25.516], [-6.234, 0.194, 25.516], [-4.297, 1.725, 26.624], [-4.297, 4.781, 26.621], [-0.514, 1.724, 27.121], [-0.512, 4.778, 27.128], [-6.7, 1.724, 27.303], [-6.701, 4.783, 27.303], [-2.384, 3.254, 27.31], [-2.374, 0.196, 27.3]]}, "structure_relaxed_in_r2scan": {"lattice_angstrom": [[0.0, 6.115, 0.0], [-8.647, 0.0, 0.0], [-1.359, -1.52, 45.624]], "species": ["Ir", "Ir", "Ir", "Ir", "Si", "Si", "Si", "Si", "Si", "Si", "Si", "Si", "Ir", "Ir", "Ir", "Ir", "Zn", "Zn", "Zn", "Te", "Te", "Te", "Te", "Zn", "Zn", "Zn", "Te", "Zn", "Te", "Te", "Te", "Zn", "Zn", "Te", "Te", "Zn", "Zn", "Te", "Te", "Zn", "Zn", "Te", "Te", "Zn", "Zn", "Te", "Te", "Zn", "Zn", "Te", "Te", "Zn", "Zn", "Zn", "Zn", "Te", "Te", "Te", "Zn", "Te", "Zn", "Zn", "Zn", "Te", "Te", "Te", "Te", "Zn", "Zn", "Zn", "Ir", "Ir", "Ir", "Ir", "Si", "Si", "Si", "Si", "Si", "Si", "Si", "Si", "Ir", "Ir", "Ir", "Ir", "Ir", "Ir", "Ir", "Ir", "Si", "Si", "Si", "Si", "Si", "Si", "Si", "Si", "Ir", "Ir", "Ir", "Ir", "Ir", "Ir", "Ir", "Ir", "Si", "Si", "Si", "Si", "Si", "Si", "Si", "Si", "Ir", "Ir", "Ir", "Ir"], "cartesian_positions_angstrom": [[-7.415, 4.769, -16.676], [-3.065, 0.186, -16.657], [-7.415, 1.718, -16.674], [-3.067, 3.246, -16.656], [-4.935, 4.769, -16.428], [-4.922, 1.719, -16.427], [-1.165, 1.718, -15.948], [-1.162, 4.773, -15.914], [-7.847, 0.192, -14.823], [-7.848, 3.238, -14.813], [-4.087, 0.16, -14.412], [-4.084, 3.262, -14.378], [-5.98, 4.769, -14.221], [-5.963, 1.718, -14.254], [-1.62, 0.222, -14.145], [-1.618, 3.213, -14.147], [-0.042, 1.7, -12.688], [0.106, 4.774, -12.792], [-5.64, 5.104, -11.82], [-2.642, 1.76, -12.017], [-6.446, 1.525, -11.55], [-8.611, 4.642, -9.913], [-4.177, 4.575, -9.697], [-1.954, 2.968, -9.72], [-6.426, 3.212, -9.533], [-0.003, 6.081, -7.625], [-6.495, 1.508, -7.535], [-4.318, 0.02, -7.572], [-2.136, 1.511, -7.553], [-4.324, 4.586, -5.405], [0.0, 4.586, -5.405], [-2.162, 3.057, -5.405], [-6.486, 3.057, -5.405], [-2.162, 1.529, -3.243], [-6.486, 1.529, -3.243], [0.0, 0.0, -3.243], [-4.324, 0.0, -3.243], [0.0, 4.586, -1.081], [-4.324, 4.586, -1.081], [-6.486, 3.057, -1.081], [-2.162, 3.057, -1.081], [-6.486, 1.529, 1.081], [-2.162, 1.529, 1.081], [-4.324, 0.0, 1.081], [0.0, 0.0, 1.081], [-4.324, 4.586, 3.243], [0.0, 4.586, 3.243], [-2.162, 3.057, 3.243], [-6.486, 3.057, 3.243], [-2.162, 1.529, 5.405], [-6.486, 1.529, 5.405], [0.0, 0.0, 5.405], [-4.324, 0.0, 5.405], [-2.172, 3.069, 7.568], [-6.478, 3.067, 7.555], [-8.648, 4.591, 7.582], [-4.324, 4.602, 7.616], [-2.168, 1.524, 9.731], [-8.634, 0.025, 9.755], [-6.463, 1.524, 9.708], [-4.306, 6.103, 9.836], [-6.521, 3.215, 11.718], [-2.333, 2.977, 11.906], [-0.117, 4.59, 11.892], [-4.333, 4.643, 12.11], [-6.489, 1.534, 13.746], [-1.648, 1.772, 14.213], [-7.292, 5.111, 14.018], [-4.391, 4.783, 14.99], [-4.246, 1.709, 14.888], [-2.667, 3.221, 16.348], [-2.666, 0.232, 16.346], [-6.971, 1.727, 16.454], [-6.954, 4.778, 16.421], [-0.202, 3.271, 16.579], [-0.199, 0.169, 16.613], [-5.085, 3.248, 17.014], [-5.087, 0.2, 17.024], [-3.124, 4.782, 18.116], [-3.121, 1.727, 18.15], [-8.011, 1.728, 18.628], [-7.999, 4.778, 18.63], [-1.219, 3.255, 18.859], [-5.519, 1.726, 18.875], [-1.221, 0.195, 18.86], [-5.519, 4.778, 18.878], [-3.24, 1.723, 20.598], [-3.228, 4.782, 20.591], [-7.572, 3.252, 20.588], [-7.571, 0.195, 20.587], [-5.096, 3.257, 20.794], [-5.097, 0.191, 20.793], [-1.324, 3.254, 21.272], [-1.323, 0.194, 21.274], [-8.054, 1.724, 22.364], [-8.054, 4.781, 22.365], [-4.274, 1.724, 22.824], [-4.27, 4.782, 22.82], [-1.806, 1.724, 23.059], [-1.806, 4.781, 23.064], [-6.13, 3.254, 23.039], [-6.13, 0.195, 23.04], [-8.166, 1.726, 24.79], [-8.165, 4.781, 24.79], [-3.842, 3.252, 24.766], [-3.842, 0.196, 24.769], [-1.378, 3.253, 25.009], [-1.374, 0.195, 25.005], [-6.241, 3.253, 25.464], [-6.242, 0.195, 25.466], [-4.324, 1.725, 26.556], [-4.324, 4.78, 26.555], [-0.552, 1.729, 27.034], [-0.55, 4.777, 27.036], [-6.723, 1.724, 27.24], [-6.723, 4.781, 27.242], [-2.419, 3.253, 27.237], [-2.408, 0.194, 27.23]]}}, {"contact_face": "(101)", "contact_strains_percent": [1.0, -3.8], "area_angstrom2": 105.8, "formula": "Ir56Si56Te52Zn51", "electron_barrier_eV": 1.45, "hole_barrier_eV": 0.51, "interface_energy_J_per_m2": 1.48, "rough_electron_barriers_at_the_semiconductors_upper_and_lower_faces_from_the_field_in_its_middle_eV": [1.64, 1.25], "k_mesh": [4, 2, 1], "largest_force_eV_per_angstrom": 0.11, "relaxation_settled": true, "thickest_mixed_layer_angstrom": 0.0, "contact_atoms": 112, "contact_atoms_over_3.6_angstrom_from_the_semiconductors": 79, "structure_from_the_learned_potential": {"lattice_angstrom": [[-8.647, 0.0, 0.0], [-4.324, -12.229, 0.0], [0.756, 0.073, 42.914]], "species": ["Si", "Si", "Si", "Si", "Si", "Si", "Si", "Si", "Ir", "Ir", "Ir", "Ir", "Ir", "Ir", "Ir", "Ir", "Ir", "Si", "Ir", "Ir", "Ir", "Ir", "Ir", "Ir", "Ir", "Si", "Si", "Si", "Si", "Si", "Si", "Si", "Zn", "Zn", "Zn", "Zn", "Te", "Te", "Te", "Te", "Te", "Te", "Zn", "Te", "Te", "Zn", "Zn", "Zn", "Zn", "Te", "Zn", "Te", "Te", "Te", "Zn", "Zn", "Te", "Te", "Te", "Te", "Zn", "Zn", "Zn", "Zn", "Te", "Te", "Te", "Te", "Zn", "Zn", "Zn", "Zn", "Te", "Te", "Te", "Te", "Zn", "Zn", "Zn", "Zn", "Te", "Te", "Te", "Te", "Zn", "Zn", "Zn", "Zn", "Te", "Te", "Te", "Te", "Zn", "Zn", "Zn", "Zn", "Te", "Te", "Te", "Te", "Zn", "Zn", "Zn", "Zn", "Zn", "Te", "Te", "Zn", "Te", "Zn", "Te", "Zn", "Zn", "Zn", "Te", "Te", "Te", "Zn", "Te", "Zn", "Zn", "Zn", "Te", "Te", "Zn", "Te", "Te", "Te", "Te", "Te", "Zn", "Zn", "Zn", "Te", "Zn", "Ir", "Ir", "Ir", "Ir", "Ir", "Ir", "Ir", "Ir", "Si", "Si", "Si", "Si", "Si", "Si", "Si", "Si", "Si", "Si", "Si", "Si", "Si", "Si", "Si", "Si", "Ir", "Ir", "Ir", "Ir", "Ir", "Ir", "Ir", "Ir", "Ir", "Ir", "Ir", "Ir", "Ir", "Ir", "Ir", "Ir", "Si", "Si", "Si", "Si", "Si", "Si", "Si", "Si", "Si", "Si", "Si", "Si", "Si", "Si", "Si", "Si", "Ir", "Ir", "Ir", "Ir", "Ir", "Ir", "Ir", "Ir", "Ir", "Ir", "Ir", "Ir", "Ir", "Ir", "Ir", "Ir", "Si", "Si", "Si", "Si", "Si", "Si", "Si", "Si"], "cartesian_positions_angstrom": [[-6.342, -7.614, -16.736], [-8.504, -1.487, -16.867], [-7.349, -4.617, -16.814], [-5.34, -10.596, -16.682], [-5.302, -0.224, -16.316], [-3.01, -6.363, -16.314], [-10.653, -9.426, -16.255], [-4.143, -3.296, -16.315], [-8.518, -8.466, -16.037], [-9.473, -5.568, -16.068], [-2.004, -2.347, -16.087], [-4.119, -8.442, -15.994], [-5.135, -5.438, -16.046], [-7.54, -11.359, -15.968], [-6.307, -2.394, -16.038], [-11.774, -11.507, -15.948], [-6.376, -7.649, -14.373], [-9.562, -3.732, -14.432], [-4.31, -1.494, -14.371], [-7.401, -4.707, -14.362], [-10.76, -7.641, -14.256], [-3.168, -4.639, -14.32], [-5.398, -10.548, -14.251], [-8.625, -1.529, -14.32], [-9.757, -10.612, -14.208], [-2.105, -0.576, -14.301], [-8.532, -6.8, -14.141], [-7.587, -9.671, -14.063], [-6.47, -0.636, -14.08], [-4.27, -6.737, -13.912], [-11.917, -9.654, -13.838], [-5.255, -3.628, -13.867], [-8.461, -3.046, -12.261], [-3.986, -0.447, -12.119], [-8.456, -0.287, -12.085], [-10.046, -6.998, -11.943], [-2.132, -4.445, -11.808], [-6.433, -4.647, -11.72], [-6.279, -10.908, -11.676], [-10.606, -10.941, -11.632], [-4.24, -7.527, -9.94], [-8.628, -7.665, -9.799], [-6.333, -9.056, -9.767], [-4.361, -1.488, -9.676], [-8.688, -1.517, -9.62], [-10.841, -9.106, -9.607], [-6.512, -2.98, -9.586], [-2.256, -2.981, -9.551], [-4.314, -6.226, -7.65], [-6.495, -10.63, -7.6], [-8.65, -6.14, -7.597], [-6.465, -4.641, -7.552], [-10.816, -10.709, -7.534], [-2.175, -4.639, -7.542], [-8.632, -12.185, -7.528], [-4.357, -12.159, -7.487], [-8.647, -7.643, -5.405], [-4.324, -7.643, -5.405], [-4.324, -1.529, -5.405], [-8.647, -1.529, -5.405], [-6.486, -3.057, -5.405], [-2.162, -3.057, -5.405], [-6.486, -9.172, -5.405], [-10.809, -9.172, -5.405], [-6.486, -4.586, -3.243], [-2.162, -4.586, -3.243], [-6.486, -10.701, -3.243], [-10.809, -10.701, -3.243], [-8.647, -12.229, -3.243], [-4.324, -12.229, -3.243], [-4.324, -6.115, -3.243], [-8.647, -6.115, -3.243], [-4.324, -1.529, -1.081], [-8.647, -1.529, -1.081], [-4.324, -7.643, -1.081], [-8.647, -7.643, -1.081], [-6.486, -9.172, -1.081], [-10.809, -9.172, -1.081], [-2.162, -3.057, -1.081], [-6.486, -3.057, -1.081], [-6.486, -10.701, 1.081], [-10.809, -10.701, 1.081], [-2.162, -4.586, 1.081], [-6.486, -4.586, 1.081], [-4.324, -6.115, 1.081], [-8.647, -6.115, 1.081], [-4.324, -12.229, 1.081], [-8.647, -12.229, 1.081], [-4.324, -7.643, 3.243], [-8.647, -7.643, 3.243], [-8.647, -1.529, 3.243], [-4.324, -1.529, 3.243], [-2.162, -3.057, 3.243], [-6.486, -3.057, 3.243], [-10.809, -9.172, 3.243], [-6.486, -9.172, 3.243], [-2.162, -4.586, 5.405], [-6.486, -4.586, 5.405], [-10.809, -10.701, 5.405], [-6.486, -10.701, 5.405], [-4.324, -12.229, 5.405], [-8.647, -12.229, 5.405], [-8.647, -6.115, 5.405], [-4.324, -6.115, 5.405], [-6.488, -3.005, 7.525], [-4.319, -7.663, 7.549], [-8.643, -7.653, 7.556], [-10.798, -9.186, 7.564], [-4.315, -1.51, 7.584], [-6.48, -9.192, 7.573], [-8.657, -1.509, 7.589], [-2.164, -3.084, 7.603], [-4.238, -5.949, 9.556], [-8.793, -5.932, 9.565], [-6.508, -4.597, 9.637], [-6.46, -10.795, 9.694], [-10.767, -10.731, 9.721], [-8.58, -0.046, 9.832], [-2.198, -4.405, 9.851], [-4.324, -0.097, 9.857], [-6.498, -2.798, 11.509], [-6.427, -9.1, 11.662], [-8.664, -7.591, 11.694], [-4.342, -7.512, 11.736], [-10.814, -9.154, 11.821], [-8.732, -1.634, 11.991], [-4.265, -1.632, 12.024], [-7.587, -10.485, 13.705], [-1.771, -3.998, 13.842], [-12.12, -10.345, 13.816], [-8.396, -7.092, 14.167], [-5.226, -0.547, 14.197], [-4.194, -7.04, 14.3], [-6.642, -4.39, 14.344], [-8.089, -1.361, 14.542], [-9.076, -5.248, 15.835], [-11.214, -11.728, 15.928], [-7.823, -8.921, 15.886], [-3.412, -8.798, 15.933], [-6.912, -11.673, 15.992], [-1.528, -2.449, 16.02], [-5.97, -2.399, 16.038], [-4.92, -5.391, 16.068], [-9.95, -7.656, 16.099], [-3.735, -1.584, 16.216], [-2.702, -4.583, 16.232], [-9.13, -10.828, 16.256], [-7.014, -6.627, 16.535], [-5.604, -9.53, 16.538], [-0.438, -0.271, 16.667], [-8.047, -3.266, 17.016], [-4.488, -7.247, 17.488], [-6.832, -1.036, 17.803], [-12.111, -10.302, 17.734], [-5.668, -4.009, 17.79], [-9.957, -5.91, 18.133], [-7.809, -12.058, 18.216], [-8.847, -9.045, 18.172], [-2.508, -2.842, 18.283], [-7.721, -5.22, 18.347], [-6.621, -8.213, 18.354], [-10.932, -8.031, 18.378], [-5.653, -11.076, 18.471], [-3.481, -5.041, 18.471], [-4.648, -1.867, 18.552], [-9.034, -1.745, 18.551], [-9.986, -11.17, 18.504], [-12.246, -10.253, 20.168], [-4.621, -7.351, 20.08], [-6.935, -1.041, 20.254], [-5.796, -4.219, 20.167], [-7.968, -10.315, 20.19], [-8.936, -7.302, 20.137], [-2.638, -1.053, 20.274], [-10.055, -4.17, 20.151], [-5.783, -9.395, 20.391], [-6.747, -6.378, 20.34], [-0.436, -0.131, 20.472], [-7.894, -3.212, 20.42], [-11.091, -8.105, 20.847], [-3.554, -5.101, 20.906], [-10.113, -11.13, 20.973], [-4.766, -1.977, 21.053], [-7.872, -11.928, 21.97], [-8.871, -8.902, 21.901], [-2.358, -2.784, 21.885], [-9.855, -5.868, 21.844], [-4.545, -10.628, 22.45], [-5.535, -7.65, 22.37], [-7.89, -1.501, 22.508], [-6.697, -4.632, 22.429], [-11.032, -9.691, 22.668], [-3.355, -6.764, 22.607], [-5.713, -0.513, 22.74], [-4.48, -3.746, 22.62], [-6.694, -9.723, 22.664], [-7.688, -6.787, 22.634], [-1.34, -0.458, 22.724], [-8.831, -3.681, 22.675], [-8.984, -8.964, 24.372], [-9.988, -5.967, 24.336], [-7.957, -11.927, 24.411], [-2.496, -2.805, 24.355], [-4.667, -8.902, 24.422], [-5.649, -5.969, 24.382], [-12.333, -11.844, 24.483], [-6.81, -2.887, 24.407], [-11.117, -8.031, 24.64], [-3.464, -4.972, 24.579], [-10.123, -11.043, 24.652], [-4.647, -1.898, 24.572], [-7.807, -6.808, 25.062], [-8.964, -3.756, 25.138], [-6.81, -9.748, 25.114], [-1.476, -0.54, 25.203]]}, "structure_relaxed_in_r2scan": {"lattice_angstrom": [[-8.647, 0.0, 0.0], [-4.324, -12.229, 0.0], [0.791, 0.069, 42.936]], "species": ["Si", "Si", "Si", "Si", "Si", "Si", "Si", "Si", "Ir", "Ir", "Ir", "Ir", "Ir", "Ir", "Ir", "Ir", "Ir", "Si", "Ir", "Ir", "Ir", "Ir", "Ir", "Ir", "Ir", "Si", "Si", "Si", "Si", "Si", "Si", "Si", "Zn", "Zn", "Zn", "Zn", "Te", "Te", "Te", "Te", "Te", "Te", "Zn", "Te", "Te", "Zn", "Zn", "Zn", "Zn", "Te", "Zn", "Te", "Te", "Te", "Zn", "Zn", "Te", "Te", "Te", "Te", "Zn", "Zn", "Zn", "Zn", "Te", "Te", "Te", "Te", "Zn", "Zn", "Zn", "Zn", "Te", "Te", "Te", "Te", "Zn", "Zn", "Zn", "Zn", "Te", "Te", "Te", "Te", "Zn", "Zn", "Zn", "Zn", "Te", "Te", "Te", "Te", "Zn", "Zn", "Zn", "Zn", "Te", "Te", "Te", "Te", "Zn", "Zn", "Zn", "Zn", "Zn", "Te", "Te", "Zn", "Te", "Zn", "Te", "Zn", "Zn", "Zn", "Te", "Te", "Te", "Zn", "Te", "Zn", "Zn", "Zn", "Te", "Te", "Zn", "Te", "Te", "Te", "Te", "Te", "Zn", "Zn", "Zn", "Te", "Zn", "Ir", "Ir", "Ir", "Ir", "Ir", "Ir", "Ir", "Ir", "Si", "Si", "Si", "Si", "Si", "Si", "Si", "Si", "Si", "Si", "Si", "Si", "Si", "Si", "Si", "Si", "Ir", "Ir", "Ir", "Ir", "Ir", "Ir", "Ir", "Ir", "Ir", "Ir", "Ir", "Ir", "Ir", "Ir", "Ir", "Ir", "Si", "Si", "Si", "Si", "Si", "Si", "Si", "Si", "Si", "Si", "Si", "Si", "Si", "Si", "Si", "Si", "Ir", "Ir", "Ir", "Ir", "Ir", "Ir", "Ir", "Ir", "Ir", "Ir", "Ir", "Ir", "Ir", "Ir", "Ir", "Ir", "Si", "Si", "Si", "Si", "Si", "Si", "Si", "Si"], "cartesian_positions_angstrom": [[-6.277, -7.583, -16.732], [-8.518, -1.462, -16.908], [-7.359, -4.627, -16.866], [-5.369, -10.601, -16.679], [-5.32, -0.214, -16.312], [-3.023, -6.388, -16.329], [-10.586, -9.424, -16.223], [-4.144, -3.247, -16.389], [-8.459, -8.451, -16.064], [-9.464, -5.626, -16.088], [-2.01, -2.287, -16.132], [-4.114, -8.55, -16.037], [-5.116, -5.374, -16.124], [-7.544, -11.327, -15.975], [-6.326, -2.393, -16.084], [-11.801, -11.452, -15.96], [-6.324, -7.596, -14.38], [-9.526, -3.722, -14.541], [-4.298, -1.484, -14.388], [-7.392, -4.737, -14.391], [-10.754, -7.752, -14.3], [-3.19, -4.483, -14.38], [-5.42, -10.518, -14.216], [-8.633, -1.528, -14.326], [-9.74, -10.726, -14.19], [-2.083, -0.541, -14.297], [-8.522, -6.811, -14.142], [-7.589, -9.641, -14.101], [-6.478, -0.675, -14.098], [-4.171, -6.654, -13.979], [-11.897, -9.706, -13.773], [-5.296, -3.594, -13.908], [-8.488, -3.133, -12.314], [-3.974, -0.372, -12.145], [-8.457, -0.419, -11.995], [-10.017, -6.959, -12.0], [-2.152, -4.436, -11.849], [-6.393, -4.64, -11.752], [-6.22, -10.954, -11.654], [-10.701, -10.916, -11.605], [-4.244, -7.516, -9.935], [-8.625, -7.656, -9.826], [-6.335, -9.05, -9.771], [-4.354, -1.483, -9.721], [-8.683, -1.583, -9.561], [-10.839, -9.07, -9.564], [-6.49, -2.987, -9.579], [-2.27, -3.015, -9.557], [-4.316, -6.233, -7.65], [-6.501, -10.634, -7.603], [-8.652, -6.142, -7.615], [-6.46, -4.652, -7.553], [-10.817, -10.714, -7.529], [-2.181, -4.65, -7.532], [-8.631, -12.198, -7.55], [-4.366, -12.152, -7.489], [-8.647, -7.643, -5.405], [-4.324, -7.643, -5.405], [-4.324, -1.529, -5.405], [-8.647, -1.529, -5.405], [-6.486, -3.057, -5.405], [-2.162, -3.057, -5.405], [-6.486, -9.172, -5.405], [-10.809, -9.172, -5.405], [-6.486, -4.586, -3.243], [-2.162, -4.586, -3.243], [-6.486, -10.701, -3.243], [-10.809, -10.701, -3.243], [-8.647, -12.229, -3.243], [-4.324, -12.229, -3.243], [-4.324, -6.115, -3.243], [-8.647, -6.115, -3.243], [-4.324, -1.529, -1.081], [-8.647, -1.529, -1.081], [-4.324, -7.643, -1.081], [-8.647, -7.643, -1.081], [-6.486, -9.172, -1.081], [-10.809, -9.172, -1.081], [-2.162, -3.057, -1.081], [-6.486, -3.057, -1.081], [-6.486, -10.701, 1.081], [-10.809, -10.701, 1.081], [-2.162, -4.586, 1.081], [-6.486, -4.586, 1.081], [-4.324, -6.115, 1.081], [-8.647, -6.115, 1.081], [-4.324, -12.229, 1.081], [-8.647, -12.229, 1.081], [-4.324, -7.643, 3.243], [-8.647, -7.643, 3.243], [-8.647, -1.529, 3.243], [-4.324, -1.529, 3.243], [-2.162, -3.057, 3.243], [-6.486, -3.057, 3.243], [-10.809, -9.172, 3.243], [-6.486, -9.172, 3.243], [-2.162, -4.586, 5.405], [-6.486, -4.586, 5.405], [-10.809, -10.701, 5.405], [-6.486, -10.701, 5.405], [-4.324, -12.229, 5.405], [-8.647, -12.229, 5.405], [-8.647, -6.115, 5.405], [-4.324, -6.115, 5.405], [-6.474, -2.98, 7.517], [-4.313, -7.648, 7.566], [-8.643, -7.645, 7.558], [-10.801, -9.172, 7.556], [-4.305, -1.477, 7.602], [-6.474, -9.179, 7.568], [-8.65, -1.493, 7.597], [-2.163, -3.06, 7.588], [-4.214, -5.922, 9.565], [-8.793, -5.881, 9.53], [-6.492, -4.578, 9.621], [-6.438, -10.735, 9.718], [-10.775, -10.701, 9.727], [-8.583, -0.027, 9.854], [-2.189, -4.363, 9.835], [-4.311, -0.039, 9.886], [-6.482, -2.753, 11.464], [-6.373, -8.975, 11.647], [-8.644, -7.541, 11.665], [-4.288, -7.403, 11.836], [-10.803, -9.066, 11.769], [-8.74, -1.649, 11.987], [-4.269, -1.598, 12.034], [-7.384, -10.47, 13.66], [-1.822, -4.017, 13.873], [-12.02, -10.402, 13.77], [-8.428, -7.098, 14.15], [-5.193, -0.664, 14.28], [-4.186, -6.98, 14.445], [-6.611, -4.375, 14.326], [-8.171, -1.455, 14.566], [-9.188, -5.306, 15.854], [-11.29, -11.776, 15.918], [-7.857, -8.978, 15.831], [-3.454, -8.904, 15.879], [-6.963, -11.755, 15.981], [-1.593, -2.525, 16.074], [-6.03, -2.443, 16.074], [-5.099, -5.392, 16.229], [-10.017, -7.703, 16.081], [-3.786, -1.644, 16.304], [-2.816, -4.648, 16.246], [-9.182, -10.888, 16.215], [-7.094, -6.784, 16.427], [-5.663, -9.592, 16.501], [-0.513, -0.334, 16.664], [-8.129, -3.334, 17.083], [-4.538, -7.334, 17.498], [-6.934, -1.064, 17.82], [-12.169, -10.349, 17.722], [-5.55, -3.906, 17.916], [-9.884, -5.952, 18.186], [-7.841, -12.034, 18.215], [-8.857, -9.073, 18.119], [-2.624, -2.907, 18.401], [-7.581, -5.357, 18.224], [-6.615, -8.307, 18.343], [-10.961, -8.08, 18.347], [-5.667, -11.109, 18.483], [-3.47, -5.231, 18.505], [-4.753, -1.778, 18.596], [-9.111, -1.772, 18.606], [-10.037, -11.155, 18.474], [-12.24, -10.28, 20.183], [-4.577, -7.441, 20.09], [-6.964, -1.001, 20.278], [-5.829, -4.22, 20.203], [-7.998, -10.315, 20.173], [-8.881, -7.391, 20.088], [-2.702, -1.011, 20.287], [-10.03, -4.234, 20.137], [-5.8, -9.433, 20.396], [-6.692, -6.407, 20.338], [-0.482, -0.153, 20.503], [-7.916, -3.187, 20.448], [-11.041, -8.135, 20.823], [-3.53, -5.16, 20.925], [-10.112, -11.132, 20.948], [-4.806, -1.955, 21.121], [-7.916, -11.918, 22.002], [-8.86, -8.922, 21.929], [-2.366, -2.778, 21.852], [-9.807, -5.916, 21.831], [-4.523, -10.628, 22.446], [-5.485, -7.674, 22.358], [-7.916, -1.488, 22.55], [-6.708, -4.659, 22.462], [-10.993, -9.709, 22.678], [-3.29, -6.837, 22.607], [-5.77, -0.431, 22.793], [-4.46, -3.797, 22.613], [-6.698, -9.752, 22.653], [-7.655, -6.859, 22.611], [-1.376, -0.422, 22.727], [-8.854, -3.69, 22.676], [-8.939, -8.969, 24.408], [-9.902, -6.035, 24.334], [-7.947, -11.9, 24.439], [-2.492, -2.704, 24.326], [-4.653, -8.904, 24.403], [-5.587, -6.011, 24.35], [-12.328, -11.797, 24.482], [-6.805, -2.896, 24.388], [-11.094, -8.057, 24.662], [-3.368, -4.954, 24.549], [-10.113, -11.032, 24.7], [-4.672, -1.873, 24.544], [-7.726, -6.803, 25.044], [-8.982, -3.777, 25.152], [-6.761, -9.754, 25.11], [-1.447, -0.509, 25.192]]}}, {"contact_face": "(110)", "contact_strains_percent": [3.5, -4.9], "area_angstrom2": 79.3, "formula": "Ir32Si32Te39Zn39", "electron_barrier_eV": 1.07, "hole_barrier_eV": 0.89, "interface_energy_J_per_m2": 1.37, "k_mesh": [4, 2, 1], "largest_force_eV_per_angstrom": 0.074, "relaxation_settled": true, "thickest_mixed_layer_angstrom": 0.0, "contact_atoms": 64, "contact_atoms_over_3.6_angstrom_from_the_semiconductors": 35, "structure_from_the_learned_potential": {"lattice_angstrom": [[0.0, 6.115, 0.0], [-12.971, 0.0, 0.0], [0.716, -1.447, 39.805]], "species": ["Si", "Si", "Si", "Si", "Ir", "Ir", "Ir", "Ir", "Si", "Si", "Si", "Si", "Ir", "Ir", "Ir", "Ir", "Si", "Si", "Zn", "Te", "Zn", "Te", "Zn", "Te", "Te", "Te", "Zn", "Te", "Zn", "Zn", "Te", "Zn", "Zn", "Zn", "Te", "Te", "Te", "Te", "Te", "Zn", "Zn", "Zn", "Te", "Te", "Te", "Zn", "Zn", "Zn", "Te", "Te", "Te", "Zn", "Zn", "Zn", "Te", "Te", "Te", "Zn", "Zn", "Zn", "Te", "Te", "Te", "Zn", "Zn", "Zn", "Te", "Te", "Te", "Zn", "Zn", "Zn", "Zn", "Te", "Zn", "Te", "Te", "Zn", "Te", "Zn", "Zn", "Te", "Zn", "Te", "Zn", "Zn", "Te", "Te", "Te", "Zn", "Te", "Zn", "Te", "Zn", "Te", "Zn", "Si", "Si", "Ir", "Ir", "Ir", "Ir", "Si", "Si", "Si", "Si", "Ir", "Ir", "Ir", "Ir", "Si", "Si", "Si", "Si", "Ir", "Ir", "Ir", "Ir", "Si", "Si", "Si", "Si", "Ir", "Ir", "Ir", "Ir", "Si", "Si", "Si", "Si", "Ir", "Ir", "Ir", "Ir", "Si", "Si", "Si", "Si", "Ir", "Ir", "Ir", "Ir"], "cartesian_positions_angstrom": [[-6.929, 5.483, -16.256], [-0.507, 5.48, -16.133], [-6.223, 3.002, -15.856], [-12.729, 2.966, -15.753], [-5.216, 0.838, -15.525], [-2.041, 3.843, -15.408], [-8.484, 3.921, -15.374], [-11.716, 0.83, -15.338], [-2.96, 1.593, -14.837], [-9.441, 1.758, -14.734], [-3.847, 5.315, -14.502], [-10.11, 5.373, -14.379], [-4.679, 3.172, -14.086], [-11.167, 3.278, -13.965], [-7.841, 0.146, -13.986], [-1.669, 6.012, -13.737], [-6.831, 4.141, -13.608], [-0.579, 3.791, -13.47], [-12.154, 5.794, -12.921], [-6.395, 1.838, -12.406], [-3.197, 4.434, -12.272], [-1.693, 1.907, -11.986], [-9.006, 6.106, -11.822], [-10.946, 1.797, -11.731], [-4.29, 4.557, -9.839], [-0.019, 4.776, -9.813], [-6.49, 3.08, -9.813], [-8.689, 4.596, -9.715], [-10.97, 3.195, -9.497], [-2.027, 3.173, -9.452], [-6.478, 1.543, -7.649], [-4.334, 6.092, -7.598], [-12.961, 6.089, -7.556], [-8.628, 6.129, -7.546], [-10.807, 1.511, -7.517], [-2.163, 1.476, -7.515], [0.0, 4.586, -5.405], [-8.647, 4.586, -5.405], [-4.324, 4.586, -5.405], [-10.809, 3.057, -5.405], [-6.486, 3.057, -5.405], [-2.162, 3.057, -5.405], [-10.809, 1.529, -3.243], [-6.486, 1.529, -3.243], [-2.162, 1.529, -3.243], [-8.647, 0.0, -3.243], [-4.324, 0.0, -3.243], [0.0, 0.0, -3.243], [-8.647, 4.586, -1.081], [-4.324, 4.586, -1.081], [0.0, 4.586, -1.081], [-6.486, 3.057, -1.081], [-2.162, 3.057, -1.081], [-10.809, 3.057, -1.081], [-6.486, 1.529, 1.081], [-2.162, 1.529, 1.081], [-10.809, 1.529, 1.081], [-4.324, 0.0, 1.081], [0.0, 0.0, 1.081], [-8.647, 0.0, 1.081], [-4.324, 4.586, 3.243], [0.0, 4.586, 3.243], [-8.647, 4.586, 3.243], [-2.162, 3.057, 3.243], [-10.809, 3.057, 3.243], [-6.486, 3.057, 3.243], [-2.162, 1.529, 5.405], [-10.809, 1.529, 5.405], [-6.486, 1.529, 5.405], [0.0, 0.0, 5.405], [-8.647, 0.0, 5.405], [-4.324, 0.0, 5.405], [-2.166, 3.083, 7.512], [-12.962, 4.571, 7.543], [-10.786, 3.063, 7.547], [-4.347, 4.579, 7.573], [-8.632, 4.599, 7.602], [-6.501, 3.027, 7.601], [-2.148, 1.501, 9.622], [-4.335, 0.052, 9.676], [-12.935, 6.097, 9.688], [-10.79, 1.508, 9.688], [-8.638, 6.094, 9.796], [-6.5, 1.544, 9.852], [-2.104, 3.338, 11.429], [-10.971, 3.086, 11.751], [-12.961, 4.759, 11.927], [-4.324, 4.697, 11.949], [-8.704, 4.537, 11.978], [-6.445, 3.119, 12.003], [-1.349, 1.837, 13.848], [-3.257, 3.588, 14.139], [-10.673, 1.851, 14.15], [-9.172, 5.536, 14.381], [-5.992, 1.988, 14.602], [-0.304, 3.988, 15.122], [-11.893, 6.045, 15.632], [-5.602, 5.747, 15.769], [-10.761, 3.864, 15.901], [-4.596, 3.64, 16.207], [-1.267, 0.467, 16.158], [-7.745, 0.62, 16.223], [-8.592, 4.595, 16.638], [-2.319, 4.508, 16.59], [-2.993, 2.009, 16.924], [-9.469, 2.197, 17.023], [-10.398, 6.057, 17.548], [-3.951, 5.984, 17.555], [-0.728, 2.922, 17.553], [-7.22, 2.948, 17.678], [-12.672, 0.794, 17.934], [-6.219, 0.78, 18.024], [-11.914, 4.402, 18.297], [-5.514, 4.418, 18.442], [-11.02, 2.258, 18.906], [-4.514, 2.233, 18.879], [-7.774, 5.343, 18.956], [-1.242, 5.312, 18.833], [-8.755, 3.114, 19.439], [-2.235, 3.109, 19.363], [-9.508, 0.666, 19.839], [-2.952, 0.636, 19.753], [-10.449, 4.575, 20.317], [-3.943, 4.548, 20.283], [-7.224, 1.528, 20.381], [-0.696, 1.525, 20.274], [-6.229, 5.466, 20.809], [-12.703, 5.451, 20.756], [-11.972, 2.985, 21.226], [-5.506, 2.984, 21.174], [-11.015, 0.792, 21.722], [-4.499, 0.808, 21.595], [-7.779, 3.897, 21.705], [-1.263, 3.866, 21.653], [-8.764, 1.685, 22.228], [-2.218, 1.662, 22.14], [-9.489, 5.328, 22.643], [-2.956, 5.332, 22.53], [-10.467, 3.118, 23.166], [-3.946, 3.108, 23.009], [-7.207, 6.213, 23.12], [-0.696, 6.181, 23.069]]}, "structure_relaxed_in_r2scan": {"lattice_angstrom": [[0.0, 6.115, 0.0], [-12.971, 0.0, 0.0], [0.724, -1.326, 39.748]], "species": ["Si", "Si", "Si", "Si", "Ir", "Ir", "Ir", "Ir", "Si", "Si", "Si", "Si", "Ir", "Ir", "Ir", "Ir", "Si", "Si", "Zn", "Te", "Zn", "Te", "Zn", "Te", "Te", "Te", "Zn", "Te", "Zn", "Zn", "Te", "Zn", "Zn", "Zn", "Te", "Te", "Te", "Te", "Te", "Zn", "Zn", "Zn", "Te", "Te", "Te", "Zn", "Zn", "Zn", "Te", "Te", "Te", "Zn", "Zn", "Zn", "Te", "Te", "Te", "Zn", "Zn", "Zn", "Te", "Te", "Te", "Zn", "Zn", "Zn", "Te", "Te", "Te", "Zn", "Zn", "Zn", "Zn", "Te", "Zn", "Te", "Te", "Zn", "Te", "Zn", "Zn", "Te", "Zn", "Te", "Zn", "Zn", "Te", "Te", "Te", "Zn", "Te", "Zn", "Te", "Zn", "Te", "Zn", "Si", "Si", "Ir", "Ir", "Ir", "Ir", "Si", "Si", "Si", "Si", "Ir", "Ir", "Ir", "Ir", "Si", "Si", "Si", "Si", "Ir", "Ir", "Ir", "Ir", "Si", "Si", "Si", "Si", "Ir", "Ir", "Ir", "Ir", "Si", "Si", "Si", "Si", "Ir", "Ir", "Ir", "Ir", "Si", "Si", "Si", "Si", "Ir", "Ir", "Ir", "Ir"], "cartesian_positions_angstrom": [[-6.933, 5.441, -16.242], [-0.511, 5.448, -16.131], [-6.257, 2.968, -15.861], [-12.774, 2.938, -15.717], [-5.233, 0.813, -15.494], [-2.077, 3.817, -15.387], [-8.516, 3.892, -15.371], [-11.707, 0.822, -15.354], [-2.988, 1.571, -14.814], [-9.477, 1.734, -14.743], [-3.841, 5.325, -14.453], [-10.111, 5.379, -14.339], [-4.696, 3.2, -14.107], [-11.165, 3.297, -13.995], [-7.823, 0.142, -14.032], [-1.683, 5.997, -13.708], [-6.861, 4.138, -13.594], [-0.595, 3.786, -13.428], [-12.185, 5.808, -12.958], [-6.38, 1.832, -12.443], [-3.175, 4.332, -12.28], [-1.65, 1.896, -11.939], [-9.084, 6.096, -11.888], [-10.98, 1.825, -11.741], [-4.276, 4.57, -9.83], [-0.003, 4.801, -9.772], [-6.475, 3.107, -9.838], [-8.683, 4.62, -9.757], [-10.953, 3.22, -9.505], [-2.02, 3.202, -9.43], [-6.479, 1.554, -7.654], [-4.339, 6.104, -7.607], [-12.942, 6.109, -7.544], [-8.623, 6.126, -7.573], [-10.791, 1.526, -7.518], [-2.157, 1.48, -7.505], [0.0, 4.586, -5.405], [-8.647, 4.586, -5.405], [-4.324, 4.586, -5.405], [-10.809, 3.057, -5.405], [-6.486, 3.057, -5.405], [-2.162, 3.057, -5.405], [-10.809, 1.529, -3.243], [-6.486, 1.529, -3.243], [-2.162, 1.529, -3.243], [-8.647, 0.0, -3.243], [-4.324, 0.0, -3.243], [0.0, 0.0, -3.243], [-8.647, 4.586, -1.081], [-4.324, 4.586, -1.081], [0.0, 4.586, -1.081], [-6.486, 3.057, -1.081], [-2.162, 3.057, -1.081], [-10.809, 3.057, -1.081], [-6.486, 1.529, 1.081], [-2.162, 1.529, 1.081], [-10.809, 1.529, 1.081], [-4.324, 0.0, 1.081], [0.0, 0.0, 1.081], [-8.647, 0.0, 1.081], [-4.324, 4.586, 3.243], [0.0, 4.586, 3.243], [-8.647, 4.586, 3.243], [-2.162, 3.057, 3.243], [-10.809, 3.057, 3.243], [-6.486, 3.057, 3.243], [-2.162, 1.529, 5.405], [-10.809, 1.529, 5.405], [-6.486, 1.529, 5.405], [0.0, 0.0, 5.405], [-8.647, 0.0, 5.405], [-4.324, 0.0, 5.405], [-2.169, 3.079, 7.529], [-12.963, 4.57, 7.541], [-10.786, 3.061, 7.56], [-4.349, 4.577, 7.576], [-8.632, 4.601, 7.604], [-6.504, 3.024, 7.615], [-2.155, 1.485, 9.628], [-4.335, 0.021, 9.711], [-12.939, 6.08, 9.709], [-10.802, 1.51, 9.698], [-8.644, 6.094, 9.817], [-6.494, 1.534, 9.855], [-2.127, 3.266, 11.493], [-10.981, 3.109, 11.762], [-13.001, 4.743, 11.936], [-4.313, 4.686, 11.993], [-8.704, 4.544, 11.98], [-6.446, 3.131, 11.999], [-1.33, 1.777, 13.853], [-3.187, 3.609, 14.204], [-10.724, 1.827, 14.132], [-9.215, 5.552, 14.39], [-6.038, 1.965, 14.652], [-0.293, 3.952, 15.115], [-11.892, 6.016, 15.613], [-5.581, 5.72, 15.759], [-10.782, 3.846, 15.892], [-4.625, 3.609, 16.24], [-1.284, 0.428, 16.188], [-7.743, 0.551, 16.26], [-8.623, 4.545, 16.609], [-2.328, 4.472, 16.552], [-2.968, 2.007, 16.933], [-9.461, 2.173, 17.009], [-10.379, 6.042, 17.55], [-3.93, 5.975, 17.558], [-0.737, 2.905, 17.557], [-7.223, 2.934, 17.659], [-12.645, 0.793, 17.906], [-6.195, 0.775, 18.029], [-11.929, 4.401, 18.312], [-5.518, 4.418, 18.427], [-11.027, 2.259, 18.901], [-4.511, 2.237, 18.897], [-7.757, 5.334, 18.951], [-1.225, 5.323, 18.834], [-8.77, 3.113, 19.407], [-2.238, 3.132, 19.355], [-9.492, 0.68, 19.811], [-2.922, 0.665, 19.742], [-10.445, 4.59, 20.316], [-3.943, 4.591, 20.262], [-7.231, 1.539, 20.385], [-0.707, 1.553, 20.274], [-6.213, 5.49, 20.78], [-12.688, 5.487, 20.72], [-12.003, 3.037, 21.214], [-5.518, 3.034, 21.149], [-11.018, 0.855, 21.661], [-4.498, 0.871, 21.55], [-7.783, 3.936, 21.678], [-1.276, 3.935, 21.614], [-8.806, 1.747, 22.19], [-2.233, 1.726, 22.117], [-9.49, 5.392, 22.586], [-2.951, 5.414, 22.52], [-10.498, 3.198, 23.108], [-3.963, 3.196, 22.972], [-7.221, 6.294, 23.044], [-0.701, 6.261, 23.039]]}}], "notes_on_the_results": {"notes": ["the search could add or remove atoms at the chemical potentials given, as if from a reservoir, and the interface energy includes what that gained; had the two crystals been their only source, with pure elements left over, the same cells would give 1.50 J/m², or less if those elements reacted in turn", "the learned potential has this contact's own cell up to 5% from r²SCAN's, so its choice of cells, and the strain energy that the interface energy rests on, are less sure", "the calculated gap is 0.2 to 0.4 eV narrower than the measured one"]}, "run_times": ["structure search with the learned potential PET-MAD, 6 runs (118 to 215 atoms): 508 to 1,283 s each on 16 vCPUs (AMD EPYC).", "r²SCAN relaxation in our DFT code, 3 runs (118 to 152 atoms): 263 to 430 s each on 16 vCPUs (AMD EPYC, Intel Xeon).", "r²SCAN single point in our DFT code (152 atoms): 941 s on 16 vCPUs (AMD EPYC).", "r²SCAN single point in our DFT code, 2 runs (118 to 142 atoms): 157 to 158 s each on 16 vCPUs (AMD EPYC, Intel Xeon).", "r²SCAN relaxation in our DFT code (215 atoms): 433 s on 60 vCPUs (AMD EPYC).", "r²SCAN single point in our DFT code (215 atoms): 169 s on 60 vCPUs (AMD EPYC)."]}